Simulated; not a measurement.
{"title": "Cr dissolved in ZrB₂", "series": ["Cr in conducting borides, oxides and phosphides, between the sites", "Cr in conducting borides, oxides and phosphides, on a metal's site", "Guests in ZrB₂, between the sites", "Guests in ZrB₂, on the Zr site"], "method": "Plane-wave PAW DFT in our DFT code, in a neutral periodic cell of the ideal crystal, of fixed size, at 0 K, with no zero-point energy or spin–orbit coupling. The learned potential PET-OMat-S 1.0 proposed starting structures, and gives none of the values. r²SCAN relaxed them with quicker settings: a 2×2×2 k-mesh, a smearing of 0.2 eV, coarser grids, larger cores for a host's late metals, and plane waves that fade out around 390 eV. r²SCAN's energies are single points at those structures, on a 5×5×5 mesh (interpolated from a coarser one) with that cutoff at 510 eV and a search for lower electronic and magnetic states, and are extrapolated from a smearing of 0.1 eV to none. PBEsol, RPBE and optB86b-vdW gave single points on the coarse mesh, with spin only where r²SCAN has moments and with those structures stretched to each one's own lattice, and take r²SCAN's correction for the mesh.", "definitions": "A solution energy is that of putting one guest atom in the crystal, and is positive where that costs energy. The guest comes from body-centred cubic Cr, begun antiferromagnetic, whose atoms' moments, in μB, are 2.5 in r²SCAN, 0.0 in PBEsol, 1.4 in RPBE and 0.8 in optB86b-vdW. A removed host atom goes to a reservoir at either of two limits. Each is where the host meets that pure element (hexagonal close-packed Zr; α-rhombohedral B) or, if that comes first, where the other element's vacancies cost nothing. Each method has its own limits, which are named as in r²SCAN. These are outer bounds, which ignore antisites, the host's other compounds and any that the guest would form. A relaxation volume is by how much the defect would swell the crystal at a fixed shape (which the bulk modulus also assumes), from the cell's pressure. The strain energy is roughly what that swelling would take off the solution energy, and hasn't been taken off. A route's highest saddle includes the making of any vacancy, and so is its activation energy in equilibrium, along its easiest direction. Routes and sites that aren't listed aren't compared, and may be lower.", "known_errors": "These solution energies haven't been checked against measurements. Interstitials' barriers in compounds haven't been checked against measurements. In compounds, activation energies were on average 51% off the measured ones, and 9 of 10 were too high. That misses our mark for the values. In tests, a final mesh 1.6 times as dense moved 9 solution energies by 0.03 eV on average (0.9% of their size, and 0.06 eV at most). Cells of twice the size moved 15 solution energies by 0.05 eV on average (1.4% of their size, and 0.19 eV at most). VASP in our DFT code's place moved 9 solution energies by 0.01 eV on average (0.3% of their size, and 0.03 eV at most).", "doubts": ["Some of these results are doubtful; see the notes after them."], "host": {"name": "ZrB₂", "structure": "AlB₂ type", "space_group": "P6/mmm (191)", "r²SCAN lattice constants, Å": [3.168, 3.168, 3.551], "r²SCAN bulk modulus, GPa": 243, "supercell": "192 sites, at least 12.67 Å from their images", "formation energy, eV per atom": {"r²SCAN": -1.07, "PBEsol": -1.08, "RPBE": -1.0, "optB86b-vdW": -1.05}, "r²SCAN mean Bader charges, e": {"Zr": 1.65, "B": -0.83}, "r²SCAN chemical potentials, in eV from the pure elements'": {"Zr-rich": {"Zr": 0.0, "B": -1.6}, "B-rich": {"Zr": -3.2, "B": 0.0}}}, "sites": {"on the Zr site": {"solution energy, eV": {"against pure Zr": {"r²SCAN": 3.39, "PBEsol": 3.58, "RPBE": 3.23, "optB86b-vdW": 3.48}, "Zr-rich": {"r²SCAN": 3.39, "PBEsol": 3.58, "RPBE": 3.23, "optB86b-vdW": 3.48}, "B-rich": {"r²SCAN": 0.19, "PBEsol": 0.34, "RPBE": 0.24, "optB86b-vdW": 0.33}}, "agreement": "r²SCAN, PBEsol, RPBE and optB86b-vdW put its value against pure Zr from 3.23 to 3.58 eV, a spread of 10% of r²SCAN's value.", "in r²SCAN": {"guest's nearest atoms' distances, Å": {"B": [2.52, 2.52, 2.52, 2.52, 2.52, 2.52, 2.52, 2.52, 2.52, 2.52, 2.52, 2.52], "Zr": [3.15, 3.15, 3.15, 3.15, 3.15, 3.15]}, "guest's Bader charge, e": 1.05, "guest's Bader volume, Å³": 10.2, "guest's moment, μB": 2.69, "relaxation volume, Å³": -4.7, "those distances in the perfect crystal, Å": {"B": [2.55, 2.55, 2.55, 2.55, 2.55, 2.55, 2.55, 2.55, 2.55, 2.55, 2.55, 2.55], "Zr": [3.17, 3.17, 3.17, 3.17, 3.17, 3.17]}, "guest's distance from the site, Å": 0.0, "largest move of a host atom, Å": 0.03, "strain energy of the fixed cell, eV": 0.01, "atoms around the guest (x y z from it, Å)": "B 0.00 -1.80 1.76; B 0.00 -1.80 -1.76; B -1.56 -0.90 1.76; B 0.00 1.80 1.76; B 1.56 0.90 1.76; B -1.56 -0.90 -1.76; B 1.56 0.90 -1.76; B 0.00 1.80 -1.76; B 1.57 -0.90 1.76; B -1.57 0.90 1.76; B -1.57 0.90 -1.76; B 1.57 -0.90 -1.76; Zr -3.15 0.00 0.00; Zr 3.15 0.00 0.00; Zr 1.58 -2.73 0.00; Zr -1.58 2.73 0.00; Zr -1.58 -2.73 0.00; Zr 1.58 2.73 0.00"}}, "added, as an interstitial": {"solution energy, eV": {"r²SCAN": 9.31, "PBEsol": 9.56, "RPBE": 9.03, "optB86b-vdW": 9.26}, "agreement": "r²SCAN, PBEsol, RPBE and optB86b-vdW put it from 9.03 to 9.56 eV, a spread of 6% of r²SCAN's value.", "in r²SCAN": {"form": "The guest is on a site of B, 0.1 Å from its centre. Empty or shared site: B (1.7 Å from the guest). An atom of B (2.0 Å from the guest) lies off the sites, 1.48 Å from an atom of B. An atom of B (2.0 Å from the guest) lies off the sites, 1.48 Å from an atom of B.", "guest's nearest atoms' distances, Å": {"B": [1.99, 1.99, 2.05, 2.05]}, "guest's moment, μB": 2.23, "relaxation volume, Å³": 25.4, "atoms around the guest (x y z from it, Å)": "B 1.23 -1.56 0.00; B 1.97 -0.29 0.00; B -1.81 -0.96 0.00; B -0.07 2.05 0.00; Zr -0.15 -1.88 -1.85; Zr -1.68 0.97 -1.79; Zr 1.55 1.07 1.85; Zr -1.68 0.97 1.79; Zr -0.15 -1.88 1.85; Zr 1.55 1.07 -1.85; B -1.72 -2.76 0.00; B 1.53 2.87 0.00; B -3.29 0.02 0.00; B -1.66 2.84 0.00; B 1.46 -3.07 0.00; B 3.39 0.27 0.00", "strain energy of the fixed cell, eV": 0.25}}}, "compared": {"Zr-rich": {"lowest of these sites": {"r²SCAN": "Zr site", "PBEsol": "Zr site", "RPBE": "Zr site", "optB86b-vdW": "Zr site"}, "each route's highest saddle over the guest on its lowest site, eV": {"as an interstitial": {"r²SCAN": 7.45, "PBEsol": 6.86, "RPBE": 7.16, "optB86b-vdW": 6.85}, "by Zr vacancies": {"r²SCAN": 10.23, "PBEsol": 10.73, "RPBE": 9.82, "optB86b-vdW": 10.26}}, "lowest of these routes": {"r²SCAN": "as an interstitial", "PBEsol": "as an interstitial", "RPBE": "as an interstitial", "optB86b-vdW": "as an interstitial"}}, "B-rich": {"lowest of these sites": {"r²SCAN": "Zr site", "PBEsol": "Zr site", "RPBE": "Zr site", "optB86b-vdW": "Zr site"}, "each route's highest saddle over the guest on its lowest site, eV": {"as an interstitial": {"r²SCAN": 10.65, "PBEsol": 10.1, "RPBE": 10.15, "optB86b-vdW": 10.01}, "by Zr vacancies": {"r²SCAN": 7.03, "PBEsol": 7.49, "RPBE": 6.83, "optB86b-vdW": 7.1}}, "lowest of these routes": {"r²SCAN": "by Zr vacancies", "PBEsol": "by Zr vacancies", "RPBE": "by Zr vacancies", "optB86b-vdW": "by Zr vacancies"}}}, "notes_on_the_results": {"doubts": ["The route as an interstitial has doubts, which its own record lists.", "The route by Zr vacancies has doubts, which its own record lists."]}, "run_times": ["r²SCAN relaxation of the perfect supercell, in our DFT code (192 atoms): 78 s on 16 vCPUs (AMD EPYC).", "r²SCAN single points at the full cutoff, on the fine mesh with a search for lower electronic states, and on the coarse mesh, in our DFT code (192 atoms): 568 s on 32 vCPUs (AMD EPYC).", "single points in PBEsol, RPBE, optB86b-vdW, in our DFT code (192 atoms): 308 s on 8 vCPUs (AMD EPYC).", "relaxations of a reference crystal or molecule in each functional, in our DFT code, 8 runs (2 to 36 atoms): 7 to 52 s each on 8 vCPUs (AMD EPYC).", "a search for single sites' forms with the learned potential PET-OMat-S 1.0, which only proposes structures (192 atoms): 99 s on 4 vCPUs (Intel Xeon).", "r²SCAN relaxations of one site, in our DFT code (192 atoms): 629 s on 8 vCPUs (Intel Xeon 6975P-C).", "r²SCAN single points at the full cutoff, on the fine mesh with a search for lower electronic states, and on the coarse mesh, in our DFT code, 5 runs (192 to 193 atoms): 31 to 69 s each on one H100.", "single points in PBEsol, RPBE, optB86b-vdW, in our DFT code, 2 runs (192 to 193 atoms): 46 to 123 s each on one H100.", "a search for forms and paths with the learned potential PET-OMat-S 1.0, which only proposes structures (193 atoms): 1,152 s on 8 vCPUs (Intel Xeon).", "a stretch of the search for the lowest path, which is many r²SCAN relaxations and elastic bands, in our DFT code (193 atoms): 1,202 s on one H100."]}